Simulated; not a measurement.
{"formula": "K2SnSe3", "space_group": "P-1", "property": "Bader charges", "method": {"name": "r²SCAN+rVV10, with Bader's analysis of the density", "program": "our DFT code", "known_error": "In our tests on over 100 crystals, our DFT code's and VASP's mean charges of an element differed by 0.01 e in the median, and by about 0.3 e at most, in perchlorates, where our DFT code's match a calculation with all the electrons."}, "notes": ["Sites are numbered by element in the order of the structure's list, and are given only where an element's atoms differ by 0.05 e or more.", "A Bader charge is not an oxidation state: in a salt it's usually smaller, and in an alloy it also counts how the atoms share the space.", "Our own script averages the atoms' charges, and gives any maximum of the density on a bond between two like atoms of a non-metal or metalloid to those atoms.", "The values leave out spin–orbit coupling.", "The remaining notes are on the crystal's structure and ground state.", "A real form can lie above another if it is made at high pressure or temperature. DFT can also misrank two forms, as r²SCAN puts rutile above anatase, and hcp Co above bcc.", "The gap in r²SCAN+rVV10 is typically 20 to 30% too narrow, by our tests."], "caution": "The crystal's structure or ground state is in some doubt; see the notes after the results.", "values": {"mean_charges_e": {"K": 0.82, "Sn": 1.25, "Se": -0.96}, "charges_of_unlike_sites_e": {"Se1": -1.01, "Se2": -0.87, "Se3": -1.01}, "mean_basin_volumes_Å3": {"K": 22.5, "Sn": 21.5, "Se": 42.9}}, "structure": {"cell": {"a": 6.83, "b": 7.545, "c": 8.573, "alpha": 75.65, "beta": 75.42, "gamma": 67.86}, "sites": [["K", "2i", 0.1094, 0.2087, 0.1071], ["K", "2i", 0.3673, 0.5247, 0.3121], ["Sn", "2i", 0.3464, 0.065, 0.6908], ["Se", "2i", 0.1438, 0.4097, 0.7123], ["Se", "2i", 0.2698, 0.9448, 0.4578], ["Se", "2i", 0.3616, 0.8067, 0.9356]], "relaxed_in": "r²SCAN+rVV10", "starting_structure": "a calculated one from the Materials Project"}, "ground_state": {"method": "r²SCAN+rVV10", "program": "our DFT code", "energy_above_hull_meV_per_atom": 8, "magnetic_order": "none"}, "notes_on_the_results": {"notes": ["The remaining notes are on the crystal's structure and ground state.", "The crystal lies 8 meV per atom above another structure of this formula, one built by analogy with a form of K₂SnTe₃, in space group Cmce."]}, "run_times": {"this_property": ["Our DFT code, r²SCAN+rVV10 single point with Bader charges (12 atoms, 120 k-points): 18 s on 16 vCPUs (AMD EPYC)."]}}